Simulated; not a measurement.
{"material": "amorphous Si₆₁Al₁₅Zr₁₃B₁₁ oxynitride with 45% N", "nominal_atomic_percent": {"Al": 5.94, "B": 4.35, "N": 27.19, "O": 33.23, "Si": 24.14, "Zr": 5.15}, "how_its_cells_were_made": "The learned potential PET-MAD-S 1.6 cooled 6 melts of about 98 atoms (starting temperature 3500 to 4400 K) at 97 to 120 K/ps, with its pressure corrected to DFT's, to 45% of their starting temperature, and then to 300 K in a few ps. VASP, in r²SCAN+rVV10 without spin, then relaxed each glass's atoms and volume at 0 K. Springs kept the hot anions from pairing. So fast a quench leaves more disorder than a real glass has, and the composition may really crystallise or unmix.", "caution": "Some of these results are doubtful; see the notes after them.", "cell": "Number 4 of 6. One cell's values scatter about the glass's.", "atoms_in_the_cell": {"Al": 6, "B": 4, "N": 26, "O": 32, "Si": 23, "Zr": 5}, "structure": {"method": "A learned potential's quench, last relaxed in r²SCAN+rVV10 by our DFT code.", "cubic_cell_side_angstrom": 10.299, "positions_angstrom": {"Al": [[7.59, 2.31, 7.81], [10.03, 8.6, 6.31], [4.4, 7.97, 1.85], [5.35, 7.47, 6.67], [3.09, 10.1, 7.38], [6.05, 7.07, 3.53]], "B": [[8.46, 5.38, 3.37], [5.9, 2.79, 4.07], [5.81, 6.21, 9.11], [3.27, 8.44, 9.73]], "N": [[10.03, 2.32, 0.02], [1.91, 5.64, 3.66], [4.8, 6.46, 8.13], [8.67, 1.72, 3.67], [10.25, 7.12, 5.2], [4.06, 8.92, 6.23], [9.65, 5.43, 2.5], [0.55, 10.16, 9.61], [9.46, 8.34, 8.04], [2.91, 6.39, 6.27], [7.03, 8.35, 6.78], [3.67, 4.0, 6.97], [8.39, 5.14, 4.78], [5.7, 6.38, 5.21], [3.4, 9.8, 9.15], [7.49, 0.13, 1.64], [2.53, 1.33, 0.9], [1.86, 7.86, 9.7], [0.97, 3.05, 2.53], [7.24, 6.62, 8.93], [0.43, 0.63, 2.26], [1.5, 8.99, 7.04], [5.73, 3.96, 4.64], [8.1, 3.8, 9.01], [5.87, 1.85, 3.15], [0.42, 1.59, 5.11]], "O": [[0.65, 7.69, 2.37], [7.24, 5.76, 2.78], [4.16, 3.57, 1.91], [4.67, 6.2, 2.61], [8.7, 8.02, 1.45], [6.91, 4.75, 7.01], [3.93, 2.28, 9.16], [7.55, 8.45, 3.88], [9.27, 5.7, 7.34], [5.18, 0.56, 0.47], [4.19, 7.76, 0.12], [8.04, 2.41, 6.1], [10.16, 6.44, 10.28], [1.13, 2.04, 7.97], [8.84, 9.97, 5.58], [0.59, 4.41, 5.86], [6.13, 10.24, 5.09], [4.84, 8.45, 3.69], [2.13, 8.29, 4.46], [7.65, 2.99, 1.5], [6.22, 8.01, 1.81], [7.35, 1.59, 9.75], [9.0, 1.15, 7.98], [2.17, 5.39, 8.78], [1.74, 5.24, 1.04], [3.42, 1.41, 6.78], [5.88, 2.13, 7.49], [5.58, 5.3, 10.15], [2.96, 3.16, 4.46], [7.08, 9.28, 9.41], [3.08, 9.09, 1.94], [3.65, 0.48, 4.15]], "Si": [[0.09, 1.78, 3.44], [4.36, 2.54, 7.6], [1.12, 7.12, 3.93], [9.75, 6.83, 1.52], [0.69, 8.78, 8.67], [7.96, 5.24, 8.18], [3.74, 0.93, 10.03], [1.05, 4.78, 2.49], [3.41, 5.55, 7.68], [9.75, 5.55, 5.8], [9.02, 1.43, 5.35], [7.43, 1.62, 2.54], [0.93, 1.94, 1.17], [8.38, 2.81, 10.29], [1.49, 6.16, 10.01], [7.35, 9.23, 5.4], [6.76, 5.05, 5.44], [7.53, 8.84, 2.2], [7.78, 8.19, 8.34], [0.01, 1.31, 8.89], [6.73, 0.22, 0.08], [4.61, 9.67, 4.74], [2.57, 8.01, 6.02]], "Zr": [[3.72, 5.09, 4.74], [5.7, 4.69, 1.65], [1.71, 2.82, 6.24], [3.45, 1.99, 2.86], [1.39, 9.52, 1.21]]}}, "density": {"method": "The volume that VASP's r²SCAN+rVV10 gave after the learned potential's quench.", "known_error": "It was 4% from the measured density (root mean square) in 45 oxide glasses and dense films.", "g_per_cm3": 3.32}, "thermal_conductivity": {"method": "Calculated by the harmonic theory of Allen and Feldman, in r²SCAN+rVV10 without spin, by our plane-wave PAW DFT code. That relaxed the cell's atoms again at its volume, to 0.003 eV/Å, and found its force constants by perturbation theory, at 500 eV and Γ. They were interpolated to 4×4×4 wavevectors, with the long-ranged forces of the Born charges. A mode's diffusivity sums its couplings to the others by the heat flux, and we gave that sum's delta function a Gaussian's standard deviation of 1.7 meV, which is four spacings of the lower half of the modes. The modes have Bose–Einstein statistics, and the structure is frozen at every temperature. Anharmonicity, the long free paths of sound waves, any electrons' heat and a film's interfaces are left out.", "known_error": "It usually reads low, and it failed its check on films. For about 55 bulk oxide glasses at room temperature, it gave a median 0.8 of the measured value, and 0.65 to 1.1 for eight in ten. About a quarter of those were measured as diffusivities, which we multiplied by our own heat capacities. For 19 oxide and nitride films the median was 0.8 too, but that range was 0.5 to 1.6, and it predicted the changes between one laboratory's films no better than assuming none. In–Zn and In–Ga–Zn oxides read 0.45 to 0.75, and no oxide of Hf or Zr could be checked. Other temperatures are nearly unchecked, and the cold values can be much lower still, as Si₃N₄'s was at 100 K.", "at_300_k_w_per_m_k": 1.07, "along_x_y_and_z_at_300_k_w_per_m_k": [1.09, 0.989, 1.13], "by_temperature_w_per_m_k": {"100 K": 0.439, "150 K": 0.67, "200 K": 0.843, "250 K": 0.972, "300 K": 1.07, "400 K": 1.2, "500 K": 1.28, "600 K": 1.33}}, "dielectric_response": {"method": "Perturbation theory in r²SCAN+rVV10 by our DFT code, on a shifted 2×2×2 mesh, with the ions' part from the harmonic modes at Γ. One soft mode can dominate that part in a cell.", "known_error": "These weren't themselves checked against measurements. In 356 oxide cells both constants were a median 2% above those of a method in VASP, whose static constant erred by about 25% against measured oxides. That one was 1.6 to 1.8 times too high for five of nine films with much La or Zr, and only 0.4 to 0.6 of the four highest measured constants, those of Nb₂O₅, SrTa₂O₆, LaLuO₃ and a bismuth borate.", "electronic_dielectric_constant": 3.62, "static_dielectric_constant": 9.01, "mean_born_charges_e": {"Al": 2.9, "B": 2.13, "N": -2.37, "O": -2.03, "Si": 3.36, "Zr": 4.7}}, "notes_on_the_results": {"caution": ["In this cell, as last relaxed in r²SCAN+rVV10 by our DFT code, boron has only two neighbours within 2 Å at 1 of 4 sites. The learned potential's fast quench often leaves such atoms, which a real glass needn't have. In r²SCAN+rVV10, cells with them typically have a harmonic mode at 1,800 to 2,100 cm⁻¹, which cells without them lack."]}, "run_times": ["r²SCAN+rVV10 relaxation, perturbation theory with a field and Allen–Feldman sums in our DFT code (96 atoms): 317 s on 16 vCPUs (AMD EPYC)."]}